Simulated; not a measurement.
{"formula": "Ag2GaBSe4", "space_group": "I-4", "property": "lattice thermal conductivity", "of": {"temperature_K": 300}, "method": {"name": "the phonons' Boltzmann equation with three-phonon, four-phonon and isotope scattering, and wave-like tunnelling between branches, on forces from r²SCAN", "program": "The DFT code, phono3py 4.13 and FourPhonon 1.3, with our own scripts for the force constants", "known_error": "In our test of r²SCAN near 300 K on 7 crystals with such strongly damped phonons, it was typically a factor of 1.4 from the measured value, and mostly too low."}, "notes": ["The crystal is taken as perfectly ordered, and any mixing of its elements on one kind of site, as in a solid solution, would usually lower the conductivity, and greatly if their masses differ widely.", "The conductivity is a mean over directions, for the perfect lattice as it is at 0 K, whether or not that survives to this temperature.", "The force constants were fitted to the forces in 178 randomly displaced supercells, with Born charges found by perturbation theory with r²SCAN.", "The strongest bonds set the cubic forces' share, which says little of a loosely held atom.", "The carriers' medians are weighted by the heat that each mode carries, and that of the free path needn't be the product of the other two. These medians follow whichever modes still carry the heat, so more scattering can raise them.", "Branches are counted from the lowest at each wavevector.", "The phonons' mesh has 1,210 wavevectors, and a listed mode's share of the heat is that of all its equivalent wavevectors together. The modes nearest Γ also stand for the longer waves that the mesh misses, so their shares, and those of the lowest frequencies, depend on the mesh. The four-phonon rates are sampled at random, so the lifetime and share of a mode that is scattered mostly that way can be far off.", "Tunnelling between branches is in the conductivity, and is left out of the shares of the heat and of the medians.", "The grains' walls are taken to scatter every phonon. The values by axis within one grain have the bulk crystal's tunnelling.", "An element's sites are numbered in the order in which the structure lists them.", "Wavevectors q are in the reciprocal axes of the conventional cell.", "The remaining notes are on the crystal's structure and ground state.", "r²SCAN puts Cu's and Ag's filled d levels too high, so such a compound's gap is typically 0.6 to 1.1 eV too narrow, and can close."], "caution": "Some of these results are doubtful; see the notes after them.", "structure": {"cell": {"a": 5.883, "c": 10.154}, "sites": [["Ag", "2a", 0, 0, 0], ["Ag", "2c", 0, 0.5, 0.25], ["Ga", "2b", 0, 0, 0.5], ["B", "2d", 0, 0.5, 0.75], ["Se", "8g", 0.1935, 0.2786, 0.6366]], "relaxed_in": "r²SCAN", "starting_structure": "a calculated one from the Alexandria database"}, "values": {"conductivity_W_per_m_K": 0.67, "conductivity_by_axis_W_per_m_K": {"a": 0.75, "b": 0.75, "c": 0.53}, "isotopically_pure_conductivity_W_per_m_K": 0.68, "conductivity_in_100_nm_grains_W_per_m_K": 0.62, "conductivity_by_axis_within_one_100_nm_grain_W_per_m_K": {"a": 0.68, "b": 0.68, "c": 0.5}, "frequency_below_which_heat_is_carried_in_100_nm_grains_cm-1": {"50%": 38, "90%": 132}, "percent_of_heat_by_the_lowest_three_branches_in_100_nm_grains": 52, "lattice_thermal_diffusivity_mm2_per_s": 0.39, "isochoric_heat_capacity_MJ_per_m3_K": 1.72, "heat_carriers": {"median_free_path_nm": 4.0, "median_speed_km_per_s": 1.3, "median_lifetime_ps": 3.6, "percent_of_heat_capacity_that_carries_half_the_heat": 2.5}, "frequency_below_which_heat_is_carried_cm-1": {"50%": 36, "90%": 126}, "percent_of_heat_by_frequency_cm-1": {"0 to 20": 14, "20 to 40": 43, "40 to 60": 22, "60 to 80": 4, "80 to 100": 2, "100 to 120": 4, "120 to 140": 3, "140 to 160": 2, "160 to 180": 2, "over 180": 5}, "percent_of_heat_by_branch": {"1": 14, "2": 23, "3": 17, "4": 7, "5": 17, "6": 3, "7 to 24": 18}, "modes_that_carry_the_most_heat": [{"branch": 2, "at": "q = (1/11, 0, 0)", "equivalent_wavevectors": 4, "frequency_cm-1": 11, "speed_km_per_s": 2.1, "lifetime_ps": 37, "percent_of_heat": 4.3}, {"branch": 3, "at": "q = (1/11, 0, 0)", "equivalent_wavevectors": 4, "frequency_cm-1": 21, "speed_km_per_s": 3.9, "lifetime_ps": 7.0, "percent_of_heat": 2.7}, {"branch": 5, "at": "q = (1/11, 1/11, 0)", "equivalent_wavevectors": 4, "frequency_cm-1": 31, "speed_km_per_s": 3.7, "lifetime_ps": 8.7, "percent_of_heat": 2.6}, {"branch": 3, "at": "q = (0, 0, 1/5)", "equivalent_wavevectors": 2, "frequency_cm-1": 23, "speed_km_per_s": 3.3, "lifetime_ps": 11, "percent_of_heat": 2.1}, {"branch": 5, "at": "q = (1/11, 0, 1/5)", "equivalent_wavevectors": 8, "frequency_cm-1": 36, "speed_km_per_s": 2.8, "lifetime_ps": 4.8, "percent_of_heat": 2.0}, {"branch": 5, "at": "q = (1/11, 1/11, 1/5)", "equivalent_wavevectors": 8, "frequency_cm-1": 42, "speed_km_per_s": 3.0, "lifetime_ps": 4.6, "percent_of_heat": 1.9}, {"branch": 2, "at": "q = (1/11, 1/11, 0)", "equivalent_wavevectors": 4, "frequency_cm-1": 13, "speed_km_per_s": 1.7, "lifetime_ps": 27, "percent_of_heat": 1.7}, {"branch": 5, "at": "q = (2/11, 0, 0)", "equivalent_wavevectors": 4, "frequency_cm-1": 40, "speed_km_per_s": 3.5, "lifetime_ps": 6.9, "percent_of_heat": 1.6}], "heat_capacity_weighted_anharmonic_linewidth_percent_of_frequency": 4.9, "cubic_forces_at_classical_thermal_displacements_percent_of_harmonic": 20, "four_phonon_percent_of_heat_carrying_phonons_scattering": 26, "tunnelling_percent_of_conductivity": 22}, "ground_state": {"method": "r²SCAN", "program": "dft", "energy_above_hull_meV_per_atom": 29, "magnetic_order": "none"}, "notes_on_the_results": {"notes": ["The conductivity would be 39% higher without four-phonon scattering, and 3% lower in the relaxation-time approximation.", "Our own correction for the longest sound waves, which phono3py's mesh samples poorly, gives 7% of the conductivity.", "Tunnelling isn't calculated again for the mean values without four-phonon scattering, with one isotope of each element and in grains, but is held at 0.15 W/(m K).", "By the fitted force constants, the lowest optical mode at Γ is 23 cm⁻¹, moving the atoms mostly perpendicular to c, with 65% of its kinetic energy on Ag (37% on Ag2 and 28% on Ag1) and 31% on Se; and the lowest mode of the waves that double the cell, at the zone-boundary point q = (0, 0, 1), is 27 cm⁻¹, moving the atoms mostly perpendicular to c, with 67% of its kinetic energy on Ag (42% on Ag2 and 25% on Ag1) and 33% on Se. Under 40 cm⁻¹ the fit can be off by tens of cm⁻¹, and can hide a weak instability.", "At 300 K its phonons are strongly damped. Heat then also shifts their frequencies, which is left out, and can change the value by a third or more.", "A separate calculation of its harmonic spectrum, by frozen waves, found no imaginary mode at its own wavevectors."]}, "run_times": {"this_property": ["Drawing of randomly displaced supercells: 1 s on 4 vCPUs (AMD EPYC).", "r²SCAN single point, 64 runs: from 9 s to 30 s (both of those: 40 atoms, 9 k-points) on 16 vCPUs, summing to 17 min.", "r²SCAN single point, 118 runs: from 18 s (24 atoms, 9 k-points) to 56 s (32 atoms, 12 k-points) on 4 vCPUs, summing to 66 min.", "r²SCAN DFPT permittivity and Born charges with their ground state (8 atoms, 128 k-points, 432-point k-mesh for the density and further k-points of its own for the field's response): 3.4 min on 4 vCPUs (Intel Xeon 6975P-C).", "phono3py and FourPhonon, phonon Boltzmann transport with three-phonon scattering and randomly sampled four-phonon processes, after a fit of force constants to given forces (8 atoms, 1,210 three-phonon q-points): 2.3 min on 16 vCPUs (Intel Xeon).", "Together these used 9.8 vCPU-hours."]}}